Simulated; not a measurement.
{"material": "amorphous SiO₂/largely crystalline HfO₂ with an oxide layer of 75% B and 25% Sn", "family": "dipole layers between amorphous silica and largely crystalline hafnia", "design": {"dopant": "Sn", "codopant": "B", "share": 75}, "added_cations_1e14_per_cm2": {"B": 5.44, "Sn": 1.81}, "method": "Learned potentials made this structure. NEP89 quenched the two films, and PET-MAD relaxed them, and then, with every mass set to 25 u, melted the middle of the stack at 5000 K, held it at 3200 K for 4.5 ps, cooled it to 1400 K in 9 ps and then to 100 K, and relaxed it. r²SCAN at 500 eV (PAW, Γ point, dipole correction) then relaxed it for up to 12 steps, towards 0.12 eV/Å. Atoms tagged 0 stayed where the potentials put them, and those tagged 2 moved as one body. The undoped stacks' and crystalline oxides' values were calculated beforehand in the DFT code, with the same PAW files. A threshold shift is the vacuum step of a blank, which is the same stack with a layer of HfO₂, less this stack's.", "check_against_measurements": "This method missed its check: for six elements, differences between mean shifts were 0.32 V off, where 0.25 was allowed and predicting no change gives 0.44. That supports a large change's direction, and not its size. The other quantities are unchecked. No measured shift was compared for B. No measured shift was compared for Sn.", "limits": "There is no silicon channel, gate metal or fixed charge, and the layer was put at the interface by hand. The potentials have no explicit long-range electrostatics. PET-MAD's energies favour large dipoles more than r²SCAN's do, so it probably exaggerates differences between layers. The slab's free faces can set its gap. The melt's height is fixed by an assumed volume for each oxide, which the added thickness mostly repeats.", "note": "This is one small glass. Its step scatters from glass to glass by 0.6 to 1.2 V, depending on the layer, so only the mean of many is a prediction. A state's shares are as the DFT code divides it among the atoms, and another division would give other shares.", "zero_of_the_shifts": "The blank only adds HfO₂ to HfO₂, which should shift nothing, yet its vacuum step lies 0.26 ± 0.05 V from that of the stack with no layer, for an unknown cause. So the zero of these shifts is unsure by about that much, and those from the blank were mostly more negative than the measured ones. This layer's mean shift is negative from the blank and positive from the stack with no layer, so the calculation doesn't show which way it moves a threshold.", "threshold_shift_of_all_cells_V": {"mean": -0.013, "standard_error": 0.08, "cells": 111, "mean_from_the_stack_with_no_layer": 0.24}, "r2SCAN": {"vacuum_step_hafnia_less_silica_eV": -1.285, "slab_gap_eV": 4.154, "highest_filled_state_shares": {"Si": 0.0, "O": 0.95, "Hf": 0.04, "B": 0.0, "Sn": 0.0}, "lowest_empty_state_shares": {"Si": 0.03, "O": 0.53, "Hf": 0.11, "B": 0.03, "Sn": 0.3}, "threshold_shift_V": -0.133, "largest_force_left_eV_per_angstrom": 0.272, "dopants": {"B": {"effective_coordination_number": 2.97, "oxygen_bond_angstrom": 1.371, "share_of_its_oxygens_on_Si": 0.24, "share_of_its_oxygens_on_Hf": 0.71}, "Sn": {"effective_coordination_number": 4.85, "oxygen_bond_angstrom": 2.008, "share_of_its_oxygens_on_Si": 0.3, "share_of_its_oxygens_on_Hf": 0.7}}, "Si_O_Si_bridges": 43, "oxygens_on_one_Si": 10, "O_O_bonds": 0}, "structure_from_the_learned_potentials": {"cell_angstrom": [10.5, 10.5, 29.0], "elements": "Si O O Si Si Si Si O O Si Si O Si O O O O O O Si O O Si O O O O Si O Si O Si O O O O O O Si O O O Si O Si O Si Si O Si O Si Si O O Si O O O O O O O Si O Si O O O O O O O O O Hf Hf Hf O O O Hf O Hf O Hf O Hf Hf Hf O O O Hf O O Hf Hf O O Hf Hf O O O Hf O O Hf O O Hf O O O O O Hf Hf O O Hf O O Hf O O Hf Hf O O O O O O O O O O O Hf O O O O O O O O O O B Sn B O O B Sn B B O O O O B", "tags": "000110000011010101110110011001011111011101001111100011011110010010101010121212222212222122112112112121211122111211212122112212222111211211211122111111111111111111111", "positions_angstrom": [[0.76, 0.581, 6.038], [4.452, 4.374, 8.204], [8.65, 3.185, 6.927], [3.317, 0.989, 14.005], [10.085, 4.826, 10.581], [4.683, 7.5, 6.737], [5.706, 1.906, 6.13], [0.191, 9.733, 6.744], [2.17, 0.05, 5.385], [8.631, 1.666, 6.338], [6.371, 7.392, 10.805], [4.818, 7.247, 10.482], [9.533, 9.768, 7.887], [7.51, 5.468, 19.262], [4.379, 6.017, 6.124], [0.46, 3.583, 11.117], [1.183, 1.844, 6.963], [0.637, 1.02, 11.441], [8.803, 4.93, 11.544], [8.25, 0.778, 12.641], [5.341, 3.475, 5.866], [5.804, 10.249, 9.429], [8.071, 5.779, 12.677], [3.704, 10.429, 7.64], [3.813, 7.754, 8.093], [4.848, 0.586, 11.727], [0.351, 6.258, 10.638], [9.352, 4.511, 7.53], [2.787, 3.875, 6.227], [0.149, 2.413, 12.19], [4.206, 8.718, 5.747], [6.506, 4.553, 14.899], [10.096, 9.966, 9.44], [8.585, 8.315, 15.17], [7.772, 4.809, 13.928], [9.112, 2.14, 12.642], [7.197, 1.58, 5.587], [6.571, 8.891, 11.426], [3.358, 4.109, 9.393], [6.745, 6.386, 11.998], [8.646, 0.603, 7.58], [2.58, 1.842, 15.211], [1.56, 3.396, 7.174], [2.054, 3.38, 8.72], [3.524, 7.128, 9.551], [3.952, 3.379, 10.739], [1.316, 7.425, 11.237], [3.846, 1.794, 11.225], [2.308, 8.001, 10.096], [7.62, 7.162, 7.886], [9.89, 1.242, 5.344], [4.726, 0.668, 8.67], [6.123, 10.385, 11.014], [3.034, 1.875, 12.632], [8.622, 8.436, 7.883], [10.374, 10.115, 11.049], [7.208, 6.999, 9.46], [3.612, 1.227, 9.709], [7.223, 0.99, 11.396], [9.582, 4.357, 9.127], [0.354, 4.46, 6.895], [0.609, 8.811, 11.631], [4.675, 0.869, 5.41], [4.265, 4.461, 6.579], [9.118, 10.044, 12.068], [3.661, 10.243, 6.015], [2.954, 5.625, 9.747], [8.454, 5.859, 7.302], [2.093, 6.962, 12.584], [5.608, 1.663, 7.747], [7.613, 0.393, 14.064], [6.298, 7.531, 6.999], [0.991, 2.899, 16.818], [6.477, 1.473, 23.653], [9.937, 8.52, 20.007], [5.039, 1.472, 22.128], [1.647, 0.878, 16.965], [10.294, 4.967, 22.123], [6.151, 10.221, 21.841], [8.922, 4.966, 23.592], [3.625, 6.727, 21.648], [10.289, 1.471, 22.124], [2.354, 1.495, 19.018], [5.036, 8.473, 22.133], [3.623, 10.225, 21.645], [7.624, 10.22, 23.225], [8.883, 3.212, 21.64], [3.986, 8.36, 16.84], [7.627, 6.719, 23.226], [7.627, 3.216, 23.223], [0.572, 10.057, 18.123], [2.352, 4.935, 19.207], [3.665, 8.477, 23.605], [9.303, 10.362, 19.284], [4.601, 6.574, 17.82], [8.877, 6.722, 21.641], [3.493, 10.256, 19.37], [8.902, 3.323, 19.512], [1.225, 8.472, 23.652], [9.954, 5.012, 20.043], [2.374, 6.722, 23.23], [5.974, 4.858, 18.208], [6.16, 3.22, 21.832], [10.037, 1.597, 20.086], [7.545, 0.756, 19.37], [3.343, 3.234, 19.509], [0.91, 3.219, 21.832], [6.482, 4.968, 23.653], [1.645, 3.793, 15.052], [6.379, 1.199, 16.309], [5.649, 8.846, 15.918], [2.376, 3.219, 23.227], [5.403, 5.602, 14.364], [5.059, 8.236, 20.095], [0.903, 6.721, 21.839], [5.493, 9.758, 18.509], [0.901, 10.222, 21.839], [8.921, 6.808, 19.504], [2.372, 10.223, 23.229], [8.917, 8.472, 23.596], [4.87, 0.969, 14.497], [6.07, 1.447, 18.367], [3.667, 1.472, 23.602], [3.632, 3.218, 21.644], [3.472, 6.543, 19.538], [6.152, 6.722, 21.842], [1.23, 4.969, 23.653], [10.288, 8.472, 22.125], [5.043, 4.969, 22.129], [0.572, 5.367, 15.863], [4.812, 4.956, 20.008], [2.875, 8.363, 18.835], [8.873, 10.222, 21.639], [0.185, 8.062, 14.491], [4.635, 3.197, 17.982], [6.477, 8.471, 23.656], [9.74, 4.4, 17.532], [3.433, 10.42, 17.29], [1.224, 1.475, 23.654], [4.756, 1.411, 19.959], [10.398, 8.917, 16.478], [3.199, 4.866, 14.648], [3.671, 4.97, 23.598], [8.917, 1.466, 23.598], [7.339, 8.255, 19.231], [6.006, 3.017, 14.752], [8.649, 9.804, 17.247], [6.806, 4.899, 16.424], [0.751, 3.036, 13.554], [0.436, 0.085, 15.628], [7.056, 3.148, 18.727], [4.111, 5.862, 14.637], [2.159, 8.159, 14.156], [5.752, 1.753, 15.161], [9.95, 6.786, 17.547], [2.021, 8.415, 16.19], [6.086, 8.724, 19.284], [7.299, 9.832, 15.726], [9.379, 7.788, 14.18], [10.299, 5.58, 16.951], [9.482, 2.15, 17.811], [2.828, 9.973, 13.806], [3.768, 7.171, 14.944], [9.034, 6.993, 13.153], [10.225, 3.117, 17.3]]}, "structure_after_r2SCAN": {"cell_angstrom": [10.5, 10.5, 29.0], "elements": "Si O O Si Si Si Si O O Si Si O Si O O O O O O Si O O Si O O O O Si O Si O Si O O O O O O Si O O O Si O Si O Si Si O Si O Si Si O O Si O O O O O O O Si O Si O O O O O O O O O Hf Hf Hf O O O Hf O Hf O Hf O Hf Hf Hf O O O Hf O O Hf Hf O O Hf Hf O O O Hf O O Hf O O Hf O O O O O Hf Hf O O Hf O O Hf O O Hf Hf O O O O O O O O O O O Hf O O O O O O O O O O B Sn B O O B Sn B B O O O O B", "tags": "000110000011010101110110011001011111011101001111100011011110010010101010121212222212222122112112112121211122111211212122112212222111211211211122111111111111111111111", "positions_angstrom": [[0.76, 0.581, 6.038], [4.452, 4.374, 8.204], [8.65, 3.185, 6.927], [3.24, 0.988, 14.019], [10.08, 4.86, 10.562], [4.683, 7.5, 6.737], [5.706, 1.906, 6.13], [0.191, 9.733, 6.744], [2.17, 0.05, 5.385], [8.631, 1.666, 6.338], [6.354, 7.418, 10.79], [4.793, 7.307, 10.491], [9.533, 9.768, 7.887], [7.326, 6.201, 18.806], [4.379, 6.017, 6.124], [0.468, 3.642, 11.12], [1.183, 1.844, 6.963], [0.617, 1.069, 11.404], [8.797, 4.974, 11.508], [8.242, 0.82, 12.607], [5.341, 3.475, 5.866], [5.799, 10.232, 9.411], [8.042, 5.802, 12.635], [3.704, 10.429, 7.64], [3.813, 7.754, 8.093], [4.946, 0.665, 11.727], [0.316, 6.307, 10.556], [9.352, 4.511, 7.53], [2.787, 3.875, 6.227], [0.137, 2.454, 12.171], [4.206, 8.718, 5.747], [6.474, 4.551, 14.798], [10.071, 9.976, 9.444], [8.464, 8.431, 15.063], [7.753, 4.793, 13.852], [9.1, 2.182, 12.626], [7.197, 1.58, 5.587], [6.593, 8.91, 11.412], [3.357, 4.114, 9.393], [6.704, 6.385, 11.963], [8.646, 0.603, 7.58], [2.525, 1.881, 15.204], [1.56, 3.396, 7.174], [2.054, 3.38, 8.72], [3.516, 7.141, 9.55], [3.955, 3.382, 10.735], [1.28, 7.45, 11.186], [3.872, 1.802, 11.231], [2.292, 8.017, 10.064], [7.62, 7.162, 7.886], [9.89, 1.242, 5.344], [4.726, 0.668, 8.67], [6.168, 10.408, 10.978], [3.022, 1.847, 12.614], [8.622, 8.436, 7.883], [10.365, 10.152, 11.046], [7.188, 7.006, 9.45], [3.622, 1.208, 9.728], [7.312, 0.99, 11.281], [9.582, 4.357, 9.127], [0.354, 4.46, 6.895], [0.618, 8.849, 11.6], [4.675, 0.869, 5.41], [4.265, 4.461, 6.579], [9.148, 10.076, 12.12], [3.661, 10.243, 6.015], [2.962, 5.633, 9.754], [8.454, 5.859, 7.302], [2.015, 6.948, 12.544], [5.608, 1.663, 7.747], [7.5, 0.462, 13.989], [6.298, 7.531, 6.999], [1.268, 3.254, 16.848], [6.478, 1.367, 23.584], [10.021, 8.332, 19.933], [5.04, 1.366, 22.058], [1.456, 1.06, 17.025], [10.296, 4.861, 22.054], [6.152, 10.115, 21.771], [8.923, 4.86, 23.522], [3.626, 6.621, 21.578], [10.29, 1.366, 22.055], [2.305, 1.559, 19.049], [5.038, 8.367, 22.064], [3.624, 10.119, 21.575], [7.625, 10.114, 23.156], [8.884, 3.106, 21.57], [3.82, 8.391, 16.783], [7.628, 6.614, 23.156], [7.629, 3.111, 23.154], [0.419, 10.059, 18.074], [2.331, 4.986, 19.251], [3.667, 8.371, 23.536], [9.143, 10.11, 19.278], [4.457, 6.548, 17.674], [8.878, 6.616, 21.571], [3.46, 10.341, 19.303], [8.889, 2.89, 19.489], [1.226, 8.366, 23.583], [9.787, 4.812, 19.898], [2.375, 6.616, 23.16], [5.972, 5.037, 18.085], [6.161, 3.114, 21.762], [10.066, 1.318, 20.036], [7.692, 1.126, 19.276], [3.347, 3.279, 19.459], [0.912, 3.114, 21.763], [6.484, 4.862, 23.584], [1.736, 3.889, 14.936], [6.34, 1.342, 16.256], [5.538, 8.938, 15.995], [2.377, 3.114, 23.157], [5.465, 5.746, 14.379], [5.149, 8.211, 19.984], [0.904, 6.616, 21.77], [5.487, 10.016, 18.593], [0.902, 10.117, 21.769], [9.093, 6.62, 19.365], [2.373, 10.117, 23.16], [8.919, 8.366, 23.526], [4.794, 0.958, 14.516], [6.045, 1.677, 18.314], [3.668, 1.366, 23.532], [3.634, 3.112, 21.574], [3.49, 6.572, 19.477], [6.153, 6.617, 21.772], [1.232, 4.863, 23.583], [10.289, 8.366, 22.056], [5.044, 4.863, 22.059], [0.718, 5.599, 15.581], [4.835, 4.944, 19.924], [2.891, 8.398, 18.801], [8.875, 10.116, 21.569], [0.071, 8.302, 14.336], [4.624, 3.222, 17.907], [6.479, 8.365, 23.586], [9.807, 4.644, 17.192], [3.226, 10.448, 17.272], [1.226, 1.369, 23.584], [4.736, 1.502, 19.907], [10.296, 9.053, 16.369], [3.29, 4.913, 14.471], [3.672, 4.865, 23.528], [8.918, 1.361, 23.529], [7.45, 8.814, 19.441], [5.868, 3.056, 14.571], [8.515, 9.891, 17.167], [6.791, 4.76, 16.337], [0.748, 3.062, 13.532], [0.351, 0.278, 15.62], [7.074, 3.413, 18.751], [4.145, 5.961, 14.547], [2.052, 8.163, 14.09], [5.669, 1.82, 15.087], [10.059, 6.955, 17.326], [1.884, 8.429, 16.098], [6.123, 8.988, 19.34], [7.166, 9.914, 15.667], [9.279, 7.922, 14.076], [10.404, 5.792, 16.647], [9.878, 2.356, 17.748], [2.757, 9.976, 13.79], [3.709, 7.244, 14.85], [8.974, 7.036, 13.114], [10.46, 3.456, 17.248]]}, "run_times": ["melt and quench of 2 cells with the learned potential PET-MAD, 64 runs (165 atoms): 3,891 to 7,274 s each on 4 vCPUs (AMD EPYC).", "r²SCAN relaxation, 127 runs (165 atoms): 132 to 909 s each on 16 vCPUs (AMD EPYC, Intel Xeon).", "HSE06 single point, 4 runs (165 atoms): 714 to 772 s each on 16 vCPUs (Intel Xeon)."]}